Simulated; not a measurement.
{"formula": "BaLa2IrO6(O2)", "space_group": "P2/m", "property": "effective masses", "method": {"name": "r²SCAN without spin–orbit coupling or phonons, as the bare bands' conductivity masses, averaged over each edge's carriers at 300 K", "program": "The DFT code and BoltzTraP2 26.3.1"}, "notes": ["A carrier's mass is the harmonic mean over directions.", "The distance to the next band is the least at one k-point, among the states within 0.1 eV of the edge.", "Spin–orbit coupling on its heavy atoms can change the masses markedly.", "The moments are held in their order, which a real crystal may have lost at 300 K. Another order, even of nearly the same energy, can halve or double a heavy mass.", "The remaining notes are on the crystal's structure and ground state.", "With spin–orbit coupling a gap in r²SCAN is usually too narrow, so it needn't be nearer the real one than the gap without.", "The magnetic orders were compared without spin–orbit coupling, which is strong on Ir, and can change which is lowest.", "r²SCAN can choose the wrong magnetic order, or give one to a crystal that really has none."], "caution": "Some of these results are doubtful; see the notes after them.", "structure": {"cell": {"a": 4.39, "b": 5.42, "c": 7.226, "beta": 107.24}, "sites": [["Ba", "1a", 0, 0, 0], ["La", "2n", 0.3352, 0.5, 0.7004], ["Ir", "1g", 0.5, 0, 0.5], ["O", "2m", 0.3911, 0, 0.742], ["O", "2n", 0.167, 0.5, 0.001], ["O", "4o", 0.2081, 0.2632, 0.3864]], "relaxed_in": "r²SCAN", "starting_structure": "a calculated one from the Alexandria database"}, "values": {"electron_mass_mₑ": 11, "electron_masses_by_direction_mₑ": {"along b": 7.5, "at 3° from the normal to the bc plane": 12, "at 3° from c": 23}, "electron_density_of_states_mass_mₑ": 14, "effective_density_of_conduction_states_at_300_K_per_cm3": 1.4e+21, "distance_to_the_next_conduction_band_of_its_spin_eV": 0.0, "hole_mass_mₑ": 3.6, "hole_masses_by_direction_mₑ": {"along b": 2.7, "at 10° from a": 3.0, "at 10° from the normal to the ab plane": 7.8}, "hole_density_of_states_mass_mₑ": 5.9, "effective_density_of_valence_states_at_300_K_per_cm3": 3.6e+20, "distance_to_the_next_valence_band_of_its_spin_eV": 0.05}, "ground_state": {"method": "r²SCAN", "program": "dft", "energy_above_hull_meV_per_atom": 44, "magnetic_order": "antiferromagnetic"}, "notes_on_the_results": {"notes": ["The gap of these bands, 0.93 eV, is well under HSE06's, 2.02, so their edges may be other states than the real ones, or have other shapes.", "The magnetic cell is twice as large as the crystal's primitive cell. That folds the bands, so the next band can be the same one, brought from another wavevector.", "The remaining notes are on the crystal's structure and ground state.", "Without a U, the gap in r²SCAN of a compound with moments on an open d shell can be several times too narrow."], "on_the_method": {"known_error": "We have no test on magnets or on bands as narrow as its electrons' and holes', whose masses depend strongly on the functional, and whose real carriers often hop as small polarons."}}, "run_times": {"this_property": ["r²SCAN single point with band energies, 5 runs (24 atoms, 128 k-points, spin-polarised): from 30 s (bands at 52 k-points) to 89 s (bands at 320 k-points) on 16 vCPUs (AMD EPYC), summing to 5.2 min.", "BoltzTraP2, band interpolation and Boltzmann transport (24 atoms, 12 bands, 573 irreducible k-points): 12 s on 4 vCPUs (AMD EPYC).", "Together these used 85 vCPU-minutes."]}}